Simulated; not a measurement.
{"formula": "DyMoO4Cl", "space_group": "C2/m", "property": "point defect", "of": {"defect": "N on O's site", "site": ["O", "8j", 0.1997, 0.3106, 0.1529]}, "method": {"name": "DD-RSH-CAM supercell at one k-point, with the atoms held where r²SCAN left them after a search in PBEsol, and corrected for its size", "program": "VASP 6.6.1, with our DFT code for the band gap and the permittivities, and pydefect 0.10.1 for the correction", "known_error": "Four deep acceptors' levels were 0.4 to 1.2 eV deeper than measured."}, "notes": ["Charges from +1 to −1 were calculated, in a supercell of 56 atoms whose images lie 9.9 Å apart. There, at one mean-value k-point, away from Γ, VASP relaxed twelve defect structures with PBEsol, and then, with r²SCAN, the best at each charge that the defect held. A relaxation stops, often at its first step in the second functional, once it is predicted to gain under 4 meV more in the first or 8 meV in the second, and that gain is counted. One that runs out of steps may have up to 50 meV left. The size correction (after Kumagai and Oba) uses a static permittivity of 8.2 to 9.9 by axis. Of three sites it is on the one that is lowest at a charge of −1, by 0.21 and 0.24 eV in PBEsol. Its other charges were started only there, and on another site its levels may differ.", "Only the nearest neighbours are listed, so longer bonds may be left out.", "The remaining notes are on the crystal's structure and ground state.", "Dy is calculated as trivalent, with its 4f electrons held in the core, so their moment and levels are left out. Its PAW file is pslibrary's, regenerated with an added f projector that was set by agreement with VASP.", "The gap in r²SCAN is usually too narrow, but the 4f levels that are left out, above all Pr's and Tb's, can really lie inside a wide gap, and make the real one narrower still."], "caution": "Some of these results are doubtful; see the notes after them.", "values": {"host_band_gap_eV": 5.23, "stable_charges": [1, -1], "transition_levels": [{"charges": "+1/-1", "above_valence_band_eV": 2.41, "below_conduction_band_eV": 2.83}]}, "structure": {"cell": {"a": 10.223, "b": 7.224, "c": 6.82, "beta": 107.25}, "sites": [["Dy", "4i", 0.2229, 0, 0.1105], ["Mo", "4i", 0.3625, 0, 0.7315], ["O", "4i", 0.2953, 0, 0.4654], ["O", "4i", 0.4584, 0, 0.2007], ["O", "8j", 0.1997, 0.3106, 0.1529], ["Cl", "4i", 0.0092, 0, 0.7636]], "relaxed_in": "r²SCAN", "starting_structure": "a calculated one from the Materials Project"}, "ground_state": {"method": "r²SCAN", "program": "our DFT code", "energy_above_hull_meV_per_atom": 0, "magnetic_order_without_4f_moments": "none"}, "notes_on_the_results": {"notes": ["VASP then ran DD-RSH-CAM on four of the defect's structures and on the perfect cell, with the atoms held. Those are the states that were stable in r²SCAN or might become so, and the hybrid hasn't tested any other charge. The valence-band top is the perfect cell's highest level, moved by r²SCAN's step from its k-point to the true top, and the gap of 5.2 eV is DD-RSH-CAM's by our DFT code. The 4f electrons of Dy are held in the core, so any band edge, level or trapping that they would bring is left out. DD-RSH-CAM's share of exact exchange falls from 100% at short range to 28% at long range, which is the inverse of the crystal's electronic permittivity, and is half way between at 0.4 Å. Where a band edge is made of d levels whose shell isn't full, DD-RSH-CAM's gap can be far too wide: by 1 to 3 eV in the monoxides from MnO to NiO (Liu et al., 2020, J. Phys.: Condens. Matter 32, 015502). In our tests it is 0.7 eV too wide in TiO₂, whose shell is empty, and in LiCoO₂, whose cobalt has no moment, it is 6.5 eV where HSE06 gives 4.2.", "As the Fermi level rises through the gap, the defect's charge goes from +1 to −1. (+1/−1) lies 2.41 eV above the valence-band top and 2.83 eV below the conduction-band bottom. It takes more than one electron at once (negative U), and there the charge 0 lies 0.21 eV higher.", "Counting from the valence-band top, the study from r²SCAN's energies, in HSE06's gap of 3.8 eV, has (+1/0) unsettled at 1.29 eV; (0/−1) at 1.54 eV. That puts (0/−1) 2.26 eV below HSE06's conduction-band bottom. That study's energy at a charge of 0 isn't plain r²SCAN's, whose self-interaction tends to spread a carrier. The trapped hole's energy is taken from its orbital, as calculated in the same structure without that carrier.", "At a charge of −1, it has 1 Mo at 1.74 Å and 2 Dy at 2.28 to 2.50 Å, where O had 1 Mo at 1.79 Å and 2 Dy at 2.28 to 2.56 Å. At a charge of +1, it has 1 Cl at 1.75 Å, 1 Mo at 1.91 Å and 1 Dy at 2.43 Å, where O had 1 Mo at 1.79 Å and 1 Dy at 2.28 Å, and lies 0.4 Å off the site, and one Cl atom has moved 1.3 Å towards the defect's site.", "At a charge of −1, DD-RSH-CAM leaves a force of 1.8 eV/Å, net of any in the perfect cell, on an atom, so that state might gain up to some tenths of an eV by relaxing. With self-interaction taken out, the study in r²SCAN traps a hole 1.54 eV from the valence-band top, at a charge of 0. Methods can differ by half an eV or more on such a carrier, even on one structure."]}, "run_times": {"this_property": ["Our DFT code, r²SCAN DFPT permittivity and Born charges with their ground state (14 atoms, 48 k-points): 77 s on 16 vCPUs (AMD EPYC).", "Our DFT code, RPA@r²SCAN dielectric matrix at one q-point with its ground state (14 atoms, 4 k-points, 1,003 empty bands, 150 eV screening cutoff): 14 s on 16 vCPUs (AMD EPYC).", "Our DFT code, DD-RSH-CAM single point (14 atoms, 48 k-points): 39 s on 16 vCPUs (AMD EPYC).", "Our DFT code, DD-RSH-CAM's screened stand-in single point with band energies (14 atoms, 48 k-points, bands at 5 k-points): 86 s on 16 vCPUs (AMD EPYC).", "Our DFT code, r²SCAN single point (14 atoms, 48 k-points): 18 s on 4 vCPUs (Intel Xeon).", "Our DFT code, HSE06 single point with band energies (14 atoms, 48 k-points, bands at 5 k-points): 2.0 min on 16 vCPUs (Intel Xeon).", "Our DFT code, r²SCAN single point with band energies (14 atoms, 84 k-points, bands at 4 k-points): 22 s on 4 vCPUs (Intel Xeon).", "Our DFT code, r²SCAN DFPT Γ-point phonons, permittivity and Born charges with their ground state (14 atoms, 48 k-points): 9.4 min on 16 vCPUs (Intel Xeon).", "pydefect, finite-size charge corrections, 20 runs: 2 to 4 s each on 4 vCPUs, summing to 48 s.", "Its runs, timed or not, include those on the perfect crystal, and the semilocal search for the defect's structures."]}}